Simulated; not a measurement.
{"formula": "Y2Cu4Ga3Si", "space_group": "P-4m2", "property": "plasma frequency and Fermi velocity", "method": {"name": "r²SCAN", "program": "The DFT code and BoltzTraP2 26.3.1", "known_error": "In our tests on 28 metals, its plasma frequencies missed the measured ones by 13% in the median and were mostly too high, most of all in the magnets Fe and FeSn, at 1.7 and 2.6 times the measured."}, "notes": ["BoltzTraP2 interpolated the bands from 315 irreducible k-points. The sums over the Fermi surface are at 300 K, without spin–orbit coupling. The plasma frequency is Drude's, unscreened. All electrons are taken to have one mean free path λ, which isn't calculated. Correlations that make electrons heavier are left out."], "structure": {"cell": {"a": 4.057, "c": 10.018}, "sites": [["Y", "2g", 0, 0.5, 0.2503], ["Cu", "1a", 0, 0, 0], ["Cu", "1b", 0.5, 0.5, 0], ["Cu", "2g", 0, 0.5, 0.6293], ["Ga", "1c", 0.5, 0.5, 0.5], ["Ga", "2g", 0, 0.5, 0.8679], ["Si", "1d", 0, 0, 0.5]], "relaxed_in": "r²SCAN", "starting_structure": "a calculated one from the Alexandria database"}, "values": {"plasma_frequency_eV": 5.48, "rms_fermi_velocity_1e5_m_per_s": 6.76, "resistivity_times_mean_free_path_1e-16_ohm_m2": 11.7, "lowest_plasma_frequency_eV": 4.71, "highest_plasma_frequency_eV": 5.83, "resistivity_times_mean_free_path_along_best_axis_1e-16_ohm_m2": 10.4, "resistivity_times_mean_free_path_along_worst_axis_1e-16_ohm_m2": 15.8}, "ground_state": {"method": "r²SCAN", "program": "dft", "energy_above_hull_meV_per_atom": 44, "magnetic_order": "none"}, "notes_on_the_results": {"notes": ["The plasma frequency is 5.83 eV in the ab plane and 4.71 along c, with a root mean square of 5.48. On their own k-mesh, these sums have 0.41 states per eV and atom at the Fermi level.", "The resistivity times λ is 10.4 × 10⁻¹⁶ Ω m² in the ab plane and 15.8 along c, with a harmonic mean of 11.7."]}, "run_times": {"this_property": ["r²SCAN single point with band energies (10 atoms, 256 k-points, bands at 56 k-points): 23 s on 4 vCPUs (AMD EPYC).", "r²SCAN single point with band energies, 4 runs (10 atoms, 256 k-points): from 13 s (bands at 135 k-points) to 26 s (bands at 320 k-points) on 16 vCPUs (AMD EPYC), summing to 85 s.", "BoltzTraP2, band interpolation and Boltzmann transport, 3 runs (10 atoms, 6 bands): from 5 s (56 irreducible k-points) to 8 s (315 irreducible k-points) on 4 vCPUs (AMD EPYC), summing to 19 s.", "Together these used 25 vCPU-minutes."]}}